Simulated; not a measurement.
{"series": "Selective deposition: a molecule's loss from a layer of pyridine on bare Pt(111), by each co-reactant", "what_changes": "the co-reactant", "about": "These values are gathered from the members' own records, and the series may have further members that aren't given here. A pair of members is compared in the methods that have both. The methods disagree on it if two put it in opposite orders, each by more than any stated margin, and it's otherwise too close to tell if one is within that margin. Signs are counted likewise. A percentage is null where the mean size is within the margin. Agreement between methods doesn't show that they're right.", "quantities": [{"quantity": "the energy of the fastest reaction's top, from the reactants, in eV", "methods_and_checks": ["Each member is the first loss from one small, full layer, of a molecule from its better-held half (or of the nearest pairs, for a disulfide). A molecule's going back as it came is left out of the losses by heat. Which sorts were searched depends on what lies near those molecules, such as a proton of the face's, so a difference between members may be their packings' doing. A lower path, or another reaction altogether, may exist. Plane-wave PAW DFT on slabs in the DFT code. Learned potentials proposed the structures, r²SCAN+rVV10 converged them, and any other method is a single point on those. Energies have no zero-point terms. The fastest of the searched reactions is taken for each member, by transition-state theory at 250 °C and 10 Pa, so its sort can change along the series. No rate can exceed the gas's collisions with a site. A star marks what is bound to the surface, and an amorphous face is one small patch, whose sites may not be typical. A product can fall back until its by-product leaves, or until a further step uses it up, which is assumed to take a second. An H atom that splits off an arriving molecule on a metal is assumed not to return. This method's transition states missed our check against measurements: r²SCAN+rVV10 put 18 of 19, mostly of small molecules on silicon and metals, lower against the gas than experiments do, and was off by 0.38 eV on average (76% of their mean size, or 3.7 decades in a rate at 250 °C), and rev-vdW-DF2 by 0.30 eV (59%). A second check judged r²SCAN+rVV10's mean errors by pass marks that we fixed beforehand. Its measurements are mostly of small molecules, and its desorptions mostly of weakly bound ones, near 200 K. The 55 free-energy barriers to desorption from metals were 22% off, mostly too high, which passes, but is no better than guessing one value for all (rev-vdW-DF2 was 30% off, mostly too low, and misses). Without Au and Ag r²SCAN+rVV10's error is 32%, which would miss. The 31 on bare oxides and graphite were 18% off, which passes (rev-vdW-DF2 was 29% off, and misses). The 20 prefactors of desorption were 1.5 decades off, mostly too high, which only just passes, but is no better than guessing one value for all. The 16 free-energy barriers to a first reaction on metals were 26% off, mostly too low, which misses (rev-vdW-DF2 was 26% off, mostly too low, and misses). The 14 free-energy barriers to a layer's decomposition on metals were 51% off, mostly too high, which misses, and is no better than guessing one value for all (rev-vdW-DF2 was 50% off, and misses). The worst was four times too high, in a perfect layer that left its fragments no free site, and 3 more layers gave no value. The 10 chances that a precursor reacts at a collision were 4.2 decades off, too high in 8, which misses, and is no better than guessing one value for all (rev-vdW-DF2 was 4.0 decades off, too high in 8, and misses). About half of those references are our estimates from the dose that saturates a face, whereas the calculation is for its best site. The 12 chances that H₂ or CH₄ reacts at a collision with a metal were 1.6 decades off, too high in 12, which passes (rev-vdW-DF2 was 1.0 decades off, too high in 10, and passes). The 43 full layers' densities were 27% off, which misses. On metals the outcome was right for 42 of 43 molecules that react on heating, and 18 of 27 that leave whole, which misses. Another 5 of its slowest cases hadn't ended. No rate was checked for a precursor of Mo, Ru or Hf, on a native oxide, or for any precursor on a layer. These are calculated steps on ideal slabs, and no forecast of whether or where a film grows, even where the methods agree. A rule that we built on such steps called 22 of 50 published cases of selective deposition rightly (44%), where always saying “no selectivity” gets 25."], "members": [{"member": "H₂ [hydrogen]", "note": "C₅H₄N* + H₂ → pyridine + H*. In r²SCAN+rVV10 its products lie 0.45 eV above that top, which can matter more to its rate. Its cell is the wider one. The layer is crowded, in that its weakest molecule gains 0.6 eV less than a lone one in r²SCAN+rVV10. Any one molecule's loss can relieve that, so a fast loss may only thin the layer.", "r²SCAN+rVV10": 0.32, "rev-vdW-DF2": 0.39, "optB88-vdW": 0.49}, {"member": "H₂O [water]", "note": "C₅H₄N* + H₂O → pyridine + OH*. In r²SCAN+rVV10 its products lie 0.30 eV above that top, which can matter more to its rate. Its cell is the wider one. The layer is crowded, in that its weakest molecule gains 0.6 eV less than a lone one in r²SCAN+rVV10. Any one molecule's loss can relieve that, so a fast loss may only thin the layer.", "r²SCAN+rVV10": 1.32, "rev-vdW-DF2": 1.41, "optB88-vdW": 1.42}], "agreement": {"margin": 0.03, "all methods": {"on_each_member's_sign": {"agree": 2, "disagree": 0}, "on_each_pair's_order": {"agree": 1, "disagree": 0}}, "rev-vdW-DF2 against r²SCAN+rVV10": {"on_each_member's_sign": {"agree": 2, "disagree": 0}, "on_each_pair's_order": {"agree": 1, "disagree": 0}, "mean_difference": 0.08, "mean_absolute_difference_as_percent_of_the_mean_size": 9.8, "mean_absolute_difference_in_changes_between_members_as_percent_of_their_mean_size": 2.0}, "optB88-vdW against r²SCAN+rVV10": {"on_each_member's_sign": {"agree": 2, "disagree": 0}, "on_each_pair's_order": {"agree": 1, "disagree": 0}, "mean_difference": 0.135, "mean_absolute_difference_as_percent_of_the_mean_size": 16.5, "mean_absolute_difference_in_changes_between_members_as_percent_of_their_mean_size": 7.0}}}, {"quantity": "the fastest reaction's barrier from the bound molecule, in eV", "methods_and_checks": ["Each member is the first loss from one small, full layer, of a molecule from its better-held half (or of the nearest pairs, for a disulfide). A molecule's going back as it came is left out of the losses by heat. Which sorts were searched depends on what lies near those molecules, such as a proton of the face's, so a difference between members may be their packings' doing. A lower path, or another reaction altogether, may exist. Plane-wave PAW DFT on slabs in the DFT code. Learned potentials proposed the structures, r²SCAN+rVV10 converged them, and any other method is a single point on those. Energies have no zero-point terms. The fastest of the searched reactions is taken for each member, by transition-state theory at 250 °C and 10 Pa, so its sort can change along the series. No rate can exceed the gas's collisions with a site. A star marks what is bound to the surface, and an amorphous face is one small patch, whose sites may not be typical. A product can fall back until its by-product leaves, or until a further step uses it up, which is assumed to take a second. An H atom that splits off an arriving molecule on a metal is assumed not to return. This method's transition states missed our check against measurements: r²SCAN+rVV10 put 18 of 19, mostly of small molecules on silicon and metals, lower against the gas than experiments do, and was off by 0.38 eV on average (76% of their mean size, or 3.7 decades in a rate at 250 °C), and rev-vdW-DF2 by 0.30 eV (59%). A second check judged r²SCAN+rVV10's mean errors by pass marks that we fixed beforehand. Its measurements are mostly of small molecules, and its desorptions mostly of weakly bound ones, near 200 K. The 55 free-energy barriers to desorption from metals were 22% off, mostly too high, which passes, but is no better than guessing one value for all (rev-vdW-DF2 was 30% off, mostly too low, and misses). Without Au and Ag r²SCAN+rVV10's error is 32%, which would miss. The 31 on bare oxides and graphite were 18% off, which passes (rev-vdW-DF2 was 29% off, and misses). The 20 prefactors of desorption were 1.5 decades off, mostly too high, which only just passes, but is no better than guessing one value for all. The 16 free-energy barriers to a first reaction on metals were 26% off, mostly too low, which misses (rev-vdW-DF2 was 26% off, mostly too low, and misses). The 14 free-energy barriers to a layer's decomposition on metals were 51% off, mostly too high, which misses, and is no better than guessing one value for all (rev-vdW-DF2 was 50% off, and misses). The worst was four times too high, in a perfect layer that left its fragments no free site, and 3 more layers gave no value. The 10 chances that a precursor reacts at a collision were 4.2 decades off, too high in 8, which misses, and is no better than guessing one value for all (rev-vdW-DF2 was 4.0 decades off, too high in 8, and misses). About half of those references are our estimates from the dose that saturates a face, whereas the calculation is for its best site. The 12 chances that H₂ or CH₄ reacts at a collision with a metal were 1.6 decades off, too high in 12, which passes (rev-vdW-DF2 was 1.0 decades off, too high in 10, and passes). The 43 full layers' densities were 27% off, which misses. On metals the outcome was right for 42 of 43 molecules that react on heating, and 18 of 27 that leave whole, which misses. Another 5 of its slowest cases hadn't ended. No rate was checked for a precursor of Mo, Ru or Hf, on a native oxide, or for any precursor on a layer. These are calculated steps on ideal slabs, and no forecast of whether or where a film grows, even where the methods agree. A rule that we built on such steps called 22 of 50 published cases of selective deposition rightly (44%), where always saying “no selectivity” gets 25."], "members": [{"member": "H₂ [hydrogen]", "note": "C₅H₄N* + H₂ → pyridine + H*. In r²SCAN+rVV10 its products lie 0.45 eV above that top, which can matter more to its rate. Its cell is the wider one. The layer is crowded, in that its weakest molecule gains 0.6 eV less than a lone one in r²SCAN+rVV10. Any one molecule's loss can relieve that, so a fast loss may only thin the layer.", "r²SCAN+rVV10": 0.37, "rev-vdW-DF2": 0.44, "optB88-vdW": 0.55}, {"member": "H₂O [water]", "note": "C₅H₄N* + H₂O → pyridine + OH*. In r²SCAN+rVV10 its products lie 0.30 eV above that top, which can matter more to its rate. Its cell is the wider one. The layer is crowded, in that its weakest molecule gains 0.6 eV less than a lone one in r²SCAN+rVV10. Any one molecule's loss can relieve that, so a fast loss may only thin the layer.", "r²SCAN+rVV10": 1.64, "rev-vdW-DF2": 1.66, "optB88-vdW": 1.7}], "agreement": {"margin": 0.03, "all methods": {"on_each_member's_sign": {"agree": 2, "disagree": 0}, "on_each_pair's_order": {"agree": 1, "disagree": 0}}, "rev-vdW-DF2 against r²SCAN+rVV10": {"on_each_member's_sign": {"agree": 2, "disagree": 0}, "on_each_pair's_order": {"agree": 1, "disagree": 0}, "mean_difference": 0.045, "mean_absolute_difference_as_percent_of_the_mean_size": 4.5, "mean_absolute_difference_in_changes_between_members_as_percent_of_their_mean_size": 3.9}, "optB88-vdW against r²SCAN+rVV10": {"on_each_member's_sign": {"agree": 2, "disagree": 0}, "on_each_pair's_order": {"agree": 1, "disagree": 0}, "mean_difference": 0.12, "mean_absolute_difference_as_percent_of_the_mean_size": 11.9, "mean_absolute_difference_in_changes_between_members_as_percent_of_their_mean_size": 9.4}}}, {"quantity": "the fastest reaction's effective free-energy barrier G at 250 °C and 10 Pa, in eV, such that its rate for a site is (kT/h) exp(−G/kT)", "methods_and_checks": ["Each member is the first loss from one small, full layer, of a molecule from its better-held half (or of the nearest pairs, for a disulfide). A molecule's going back as it came is left out of the losses by heat. Which sorts were searched depends on what lies near those molecules, such as a proton of the face's, so a difference between members may be their packings' doing. A lower path, or another reaction altogether, may exist. Plane-wave PAW DFT on slabs in the DFT code. Learned potentials proposed the structures, r²SCAN+rVV10 converged them, and any other method is a single point on those. Energies have no zero-point terms. The fastest of the searched reactions is taken for each member, by transition-state theory at 250 °C and 10 Pa, so its sort can change along the series. No rate can exceed the gas's collisions with a site. A star marks what is bound to the surface, and an amorphous face is one small patch, whose sites may not be typical. A product can fall back until its by-product leaves, or until a further step uses it up, which is assumed to take a second. An H atom that splits off an arriving molecule on a metal is assumed not to return. This method's transition states missed our check against measurements: r²SCAN+rVV10 put 18 of 19, mostly of small molecules on silicon and metals, lower against the gas than experiments do, and was off by 0.38 eV on average (76% of their mean size, or 3.7 decades in a rate at 250 °C), and rev-vdW-DF2 by 0.30 eV (59%). A second check judged r²SCAN+rVV10's mean errors by pass marks that we fixed beforehand. Its measurements are mostly of small molecules, and its desorptions mostly of weakly bound ones, near 200 K. The 55 free-energy barriers to desorption from metals were 22% off, mostly too high, which passes, but is no better than guessing one value for all (rev-vdW-DF2 was 30% off, mostly too low, and misses). Without Au and Ag r²SCAN+rVV10's error is 32%, which would miss. The 31 on bare oxides and graphite were 18% off, which passes (rev-vdW-DF2 was 29% off, and misses). The 20 prefactors of desorption were 1.5 decades off, mostly too high, which only just passes, but is no better than guessing one value for all. The 16 free-energy barriers to a first reaction on metals were 26% off, mostly too low, which misses (rev-vdW-DF2 was 26% off, mostly too low, and misses). The 14 free-energy barriers to a layer's decomposition on metals were 51% off, mostly too high, which misses, and is no better than guessing one value for all (rev-vdW-DF2 was 50% off, and misses). The worst was four times too high, in a perfect layer that left its fragments no free site, and 3 more layers gave no value. The 10 chances that a precursor reacts at a collision were 4.2 decades off, too high in 8, which misses, and is no better than guessing one value for all (rev-vdW-DF2 was 4.0 decades off, too high in 8, and misses). About half of those references are our estimates from the dose that saturates a face, whereas the calculation is for its best site. The 12 chances that H₂ or CH₄ reacts at a collision with a metal were 1.6 decades off, too high in 12, which passes (rev-vdW-DF2 was 1.0 decades off, too high in 10, and passes). The 43 full layers' densities were 27% off, which misses. On metals the outcome was right for 42 of 43 molecules that react on heating, and 18 of 27 that leave whole, which misses. Another 5 of its slowest cases hadn't ended. No rate was checked for a precursor of Mo, Ru or Hf, on a native oxide, or for any precursor on a layer. These are calculated steps on ideal slabs, and no forecast of whether or where a film grows, even where the methods agree. A rule that we built on such steps called 22 of 50 published cases of selective deposition rightly (44%), where always saying “no selectivity” gets 25."], "members": [{"member": "H₂ [hydrogen]", "note": "C₅H₄N* + H₂ → pyridine + H*. In r²SCAN+rVV10 its products lie 0.45 eV above that top, which can matter more to its rate. In r²SCAN+rVV10 that rate is 10^-0.5 s⁻¹. Its cell is the wider one. The layer is crowded, in that its weakest molecule gains 0.6 eV less than a lone one in r²SCAN+rVV10. Any one molecule's loss can relieve that, so a fast loss may only thin the layer.", "r²SCAN+rVV10": 1.41, "rev-vdW-DF2": 1.46, "optB88-vdW": 1.56}, {"member": "H₂O [water]", "note": "C₅H₄N* + H₂O → pyridine + OH*. In r²SCAN+rVV10 its products lie 0.30 eV above that top, which can matter more to its rate. In r²SCAN+rVV10 that rate is 10^-11.2 s⁻¹. Its cell is the wider one. The layer is crowded, in that its weakest molecule gains 0.6 eV less than a lone one in r²SCAN+rVV10. Any one molecule's loss can relieve that, so a fast loss may only thin the layer.", "r²SCAN+rVV10": 2.52, "rev-vdW-DF2": 2.61, "optB88-vdW": 2.61}], "agreement": {"margin": 0.05, "all methods": {"on_each_member's_sign": {"agree": 2, "disagree": 0}, "on_each_pair's_order": {"agree": 1, "disagree": 0}}, "rev-vdW-DF2 against r²SCAN+rVV10": {"on_each_member's_sign": {"agree": 2, "disagree": 0}, "on_each_pair's_order": {"agree": 1, "disagree": 0}, "mean_difference": 0.07, "mean_absolute_difference_as_percent_of_the_mean_size": 3.6, "mean_absolute_difference_in_changes_between_members_as_percent_of_their_mean_size": 3.6}, "optB88-vdW against r²SCAN+rVV10": {"on_each_member's_sign": {"agree": 2, "disagree": 0}, "on_each_pair's_order": {"agree": 1, "disagree": 0}, "mean_difference": 0.12, "mean_absolute_difference_as_percent_of_the_mean_size": 6.1, "mean_absolute_difference_in_changes_between_members_as_percent_of_their_mean_size": 5.4}}}]}